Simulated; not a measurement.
{"series": "Knocking H, kicked with any ligands of its own, off Si₀.₅Ge₀.₅(100)-(2×1), with one H on each dimer atom, along the normal, after a modification (6 in the cell, or 4.9 per nm²)", "what_changes": "the modifier, and with it the site", "about": "These values are gathered from the members' own records, and the series may have further members that aren't given here. A pair of members is compared in the methods that have both. The methods disagree on it if two put it in opposite orders, each by more than any stated margin, and it's otherwise too close to tell if one is within that margin. Signs are counted likewise. A percentage is null where the mean size is within the margin. Agreement between methods doesn't show that they're right.", "quantities": [{"quantity": "the least kick that takes it off, in eV", "methods_and_checks": ["Molecular dynamics in r²SCAN in VASP, on few k-points, with each threshold found to within 3%. Where surfaces are compared, each has one site, chosen for its few bonds to the host, and beside a foreign atom if any is. It needn't be the easiest site. A group's atoms all get the same velocity, and the threshold for a recoil of just one of them could be quite different. A sample was searched again in other functionals. Three thresholds in r²SCAN were checked against electron-beam damage. A threshold's largest part is the energy to free an atom, which was checked by 24 elements' cohesive energies, without zero-point or spin–orbit terms. In r²SCAN those are a mean of 0.36 eV (6%) off, and the differences between elements 0.51 eV (25%), of which 94% have the right sign. The three thresholds meet the marks that were set beforehand, and those differences miss theirs, of 20%. Neither check has a surface of this sort, so it's unchecked."], "members": [{"member": "added HCl: H from atom 74, with 1 bond to Ge", "r²SCAN": 3.35}, {"member": "added HF: H from atom 67, with 1 bond to Ge", "r²SCAN": 3.77}]}, {"quantity": "the frozen removal energy, in eV", "methods_and_checks": ["In VASP, on few k-points. The energy to take the kicked atoms far away with every atom frozen, theirs and the slab's, as single points on the r²SCAN structure. The slab and the free atoms are each neutral, and each the lowest that a few starting spins led to. The other methods start from r²SCAN's electronic states, and only rVV10 has long-range dispersion. Nothing relaxes, so it's more than a desorption energy. It can't be measured."], "members": [{"member": "added HCl: H from atom 74, with 1 bond to Ge", "r²SCAN": 3.25, "r²SCAN+rVV10": 3.27, "PBEsol": 3.25, "RPBE": 3.0, "HSE06": 3.23}, {"member": "added HF: H from atom 67, with 1 bond to Ge", "r²SCAN": 3.42, "r²SCAN+rVV10": 3.43, "PBEsol": 3.45, "RPBE": 3.24, "HSE06": 3.4}], "agreement": {"margin": 0.1, "all methods": {"on_each_member's_sign": {"agree": 2, "disagree": 0}, "on_each_pair's_order": {"agree": 1, "disagree": 0}}, "r²SCAN+rVV10 against r²SCAN": {"on_each_member's_sign": {"agree": 2, "disagree": 0}, "on_each_pair's_order": {"agree": 1, "disagree": 0}, "mean_difference": 0.015, "mean_absolute_difference_as_percent_of_the_mean_size": 0.4, "mean_absolute_difference_in_changes_between_members_as_percent_of_their_mean_size": 5.9}, "PBEsol against r²SCAN": {"on_each_member's_sign": {"agree": 2, "disagree": 0}, "on_each_pair's_order": {"agree": 1, "disagree": 0}, "mean_difference": 0.015, "mean_absolute_difference_as_percent_of_the_mean_size": 0.4, "mean_absolute_difference_in_changes_between_members_as_percent_of_their_mean_size": 17.6}, "RPBE against r²SCAN": {"on_each_member's_sign": {"agree": 2, "disagree": 0}, "on_each_pair's_order": {"agree": 1, "disagree": 0}, "mean_difference": -0.215, "mean_absolute_difference_as_percent_of_the_mean_size": 6.4, "mean_absolute_difference_in_changes_between_members_as_percent_of_their_mean_size": 41.2}, "HSE06 against r²SCAN": {"on_each_member's_sign": {"agree": 2, "disagree": 0}, "on_each_pair's_order": {"agree": 1, "disagree": 0}, "mean_difference": -0.02, "mean_absolute_difference_as_percent_of_the_mean_size": 0.6, "mean_absolute_difference_in_changes_between_members_as_percent_of_their_mean_size": 0.0}}}]}